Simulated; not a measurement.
{"formula": "Sc3Zr2N4", "space_group": "C2/m", "property": "orbital make-up of the electronic states", "method": {"name": "r²SCAN, with Löwdin's projections of the states", "program": "our DFT code", "known_error": "In our tests on 61 crystals, our DFT code and VASP agreed within 0.05 eV on a centre and 1 point on a share nine times in ten, but another choice of orbitals often changes a share by 10 to 60% of itself, and typically moves a centre by 0.1 eV, or by 0.3 for an early metal's d and 0.7 for a metal's p."}, "notes": ["Our DFT code projects the states on free atoms' orbitals, made orthogonal by Löwdin's method, and our own script averages over energy, so counts and shares are approximate.", "A shell's centre is the mean energy of the middle 80% of its filled states, over all its element's atoms, and its marks are the means around their 10% and 90% points. Its count includes its share of the bonds, so a formally empty shell has one too.", "What a shell has below the lowest energy that is counted, as in the 2s bands of N, O and F, is left out, so its count can be short.", "Energies are from the Fermi level, and states are counted down to −12 eV. A shell may have gaps between its marks, so its centre is a mean and needn't be a level. Weight in a distant band can pull a mark far out, and the centre too.", "Densities of states are of both spins, and are converged to about 5%, except beside narrow peaks and in dips. Those at the Fermi level are averaged over about 0.1 eV, so beside a steep edge they take in its tail.", "The rest of the states lies in shells that aren't named, such as most elements' outer s, or in no orbital, as between the atoms. Most metals' empty p shells aren't projected on, so their neighbours' counts and shares take in part of that weight.", "The d shell of Sc is wide enough to take in part of the neighbours' states, so its weight in the filled states and at the Fermi level can be too high."], "structure": {"cell": {"a": 10.682, "b": 3.228, "c": 7.879, "beta": 120.06}, "sites": [["Sc", "2a", 0, 0, 0], ["Sc", "4i", 0.2063, 0, 0.81], ["Zr", "4i", 0.3942, 0, 0.6097], ["N", "4i", 0.2, 0, 0.2962], ["N", "4i", 0.401, 0, 0.1025]], "relaxed_in": "r²SCAN", "starting_structure": "a calculated one from the Alexandria database"}, "values": {"filled_shells": {"Sc 3d": {"electrons_per_atom": 1.6, "centre_eV": -3.18, "lower_mark_eV": -5.4, "upper_mark_eV": -0.5}, "Zr 4d": {"electrons_per_atom": 2.6, "centre_eV": -3.0, "lower_mark_eV": -5.6, "upper_mark_eV": -0.3}, "N 2p": {"electrons_per_atom": 4.2, "centre_eV": -4.33, "lower_mark_eV": -5.7, "upper_mark_eV": -3.2}}, "states_at_the_fermi_level_per_eV_per_atom": 0.29, "mean_states_per_eV_per_atom_in_ranges_from_the_fermi_level": {"−1.5 to 0 eV": 0.32, "−0.3 to 0 eV": 0.33, "0 to 0.3 eV": 0.28, "0 to 1.5 eV": 0.36}, "shares_at_the_fermi_level_percent": {"Zr 4d": 51, "Sc 3d": 35, "N 2p": 9, "the rest": 5}, "states_at_the_fermi_level_per_eV_per_atom_of_its_element": {"Sc 3d": 0.3, "Zr 4d": 0.66, "N 2p": 0.057}}, "ground_state": {"method": "r²SCAN", "program": "our DFT code", "energy_above_hull_meV_per_atom": 65, "magnetic_order": "none"}, "notes_on_the_results": {"notes": ["Within 1.5 eV of the Fermi level the density of states, per eV and atom and averaged over about 0.1 eV, is highest (0.49) at +0.70 eV. Within 1.5 eV of the Fermi level it is lowest (0.24) at −0.90 eV."]}, "run_times": {"this_property": ["Our DFT code, r²SCAN single point with density of states (9 atoms, 12×12×12 k-mesh, 22×22×22 k-mesh for the density of states): 60 s on 16 vCPUs (AMD EPYC)."]}}